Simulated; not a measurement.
{"formula": "Na4SiS4", "space_group": "P-42_1c", "property": "electric field gradients and quadrupole couplings", "method": {"name": "r²SCAN", "program": "dft", "known_error": "In our tests on 74 crystals, 83 quadrupole couplings of various elements lay typically 10% from the measured ones, and within 25% four times in five, though small ones can be far off."}, "notes": ["The gradients are for atoms at rest. Vzz is the tensor's principal value of largest size. A coupling is the size of eQVzz/h, for the isotope's tabulated quadrupole moment Q (Stone, IAEA, INDC(NDS)-0833, 2021).", "The remaining notes are on the crystal's structure and ground state.", "The gap in r²SCAN is typically 20 to 30% too narrow, by our tests."], "caution": "The crystal's structure or ground state is in some doubt; see the notes after the results.", "values": {"sites": {"Na": {"Vzz_1e21_V_per_m2": -0.83, "asymmetry": 0.47, "Vzz_axis": "towards a neighbouring S", "isotope": "23Na", "quadrupole_coupling_size_MHz": 2.09, "highest_NQR_line_MHz": 1.08}, "Si": {"Vzz_1e21_V_per_m2": 0.35, "asymmetry": 0.0}, "S": {"Vzz_1e21_V_per_m2": 11.4, "asymmetry": 0.2, "isotope": "33S", "quadrupole_coupling_size_MHz": 19.1, "highest_NQR_line_MHz": 9.62}}}, "structure": {"cell": {"a": 7.64, "c": 6.801}, "sites": [["Na", "8e", 0.0911, 0.2998, 0.4703], ["Si", "2a", 0, 0, 0], ["S", "8e", 0.0839, 0.7829, 0.8237]], "relaxed_in": "r²SCAN", "starting_structure": "a guess, made by putting other elements into another crystal's structure, and relaxing or resizing it with learned potentials"}, "ground_state": {"method": "r²SCAN", "program": "dft", "energy_above_hull_meV_per_atom": 9, "magnetic_order": "none"}, "notes_on_the_results": {"notes": ["The remaining notes are on the crystal's structure and ground state.", "The crystal lies 9 meV per atom above another structure of this formula, one built by analogy with a form of Na₄SiSe₄, in space group Pnma."]}, "run_times": {"this_property": ["r²SCAN single point with electric field gradients (18 atoms, 96 k-points): 10 s on 4 vCPUs (AMD EPYC)."]}}